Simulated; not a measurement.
{"formula": "Cr3C", "space_group": "Cmcm", "property": "magnetocrystalline anisotropy and orbital moments", "method": {"name": "r²SCAN with spin–orbit coupling, in the projected form, by second variation, summed by tetrahedra, without the spins' canting", "program": "dft", "known_error": "On 20 ferromagnetic metals in our tests, given their measured structures and orders, it had the measured easy direction for 16 and the anisotropy constant within a factor of two for 10, but another order can reverse its sign. r²SCAN has no unique form for spins that can tilt. On 60 random magnets with small cells, in the DFT code but with smearing, older PAW data and coarser k-meshes, the spin–orbit part in its multicollinear form, which we trust less, differed from the projected form's by a median of 21%, and had the other sign for 6."}, "notes": ["The anisotropy is for 0 K, and includes the dipolar energy. We haven't tested the orbital moments against measurements.", "The remaining notes are on the crystal's structure and ground state.", "r²SCAN puts the magnetic metals Cr, Fe and Co too low in energy beside many of their compounds, so one that has been made can seem unstable, most of all where that element is among its competing phases.", "r²SCAN can give a metal moments that are too large, or that the real one lacks, and can choose the wrong order."], "values": {"anisotropy_constant_MJ_per_m3": 0.53, "anisotropy_energy_meV_per_magnetic_atom": 0.045, "easy_axis": "b", "hard_axis": "c", "direction_is_clear_of_the_k_point_error": true, "orbital_moments_μB": {"spins along b": {"Cr1": -0.011, "Cr2": -0.003}, "spins along a": {"Cr1": -0.012, "Cr2": -0.003}}}, "structure": {"cell": {"a": 2.826, "b": 8.743, "c": 6.569}, "sites": [["Cr", "4c", 0, 0.0708, 0.25], ["Cr", "8f", 0, 0.3514, 0.0627], ["C", "4c", 0, 0.7472, 0.25]], "relaxed_in": "r²SCAN", "starting_structure": "a calculated one from the Alexandria database"}, "ground_state": {"method": "r²SCAN", "program": "dft", "energy_above_hull_meV_per_atom": 116, "magnetic_order": "antiferromagnetic"}, "notes_on_the_results": {"notes": ["In the calculated order, spins are opposed in all of the Cr2–Cr2 pairs at 2.41 Å and in none at 2.46 Å. An element's sites are numbered as they come in the structure. The real crystal's pattern can be another.", "Spin–orbit coupling is added to the collinear state by second variation. In r²SCAN the spin moments within atomic spheres are Cr1 ±1.82, Cr2 ±1.35, C ±0.16 μB.", "The easiest direction is b. Spins along a cost 0.045 meV per magnetic atom more, and along c, the hardest, 0.058. The barrier between the first two is K = 0.53 MJ/m³, to within about 0.01 from the k-points and how they are summed.", "In meV per magnetic atom, the energy along a less that along b is made of +0.051 from spin–orbit coupling in second variation with smearing, −0.002 from removing the smearing and −0.004 from the dipolar fields between the atoms (without a sample's shape). Half the change in each element's spin–orbit energy is Cr +0.050, C +0.000. That splits what two elements cause together equally between them, and would add up to the first part if second order were exact.", "Orbital moments are means over a site's atoms, projected on orthogonalised (Löwdin) atomic orbitals, in second variation, and positive where parallel to the atom's spin.", "The dipolar part is summed over the spin density of the run without spin–orbit coupling. It leaves out each atom's field on itself, taking an atom to be all the points that lie nearest to it. With touching spheres as the atoms, it would be −0.003 meV per magnetic atom, in place of −0.004.", "In its projected form, r²SCAN sees the spin density only along the direction that is being tested, so a tilt of the spins away from that direction has no exchange field. Symmetry lets the spins cant when they lie along some of these directions. The projected form leaves out the energy of that canting, which can exceed the whole anisotropy, and reverse its sign.", "The finest k-mesh has 2,592 points. The directions' energies are summed on it by tetrahedra, which have no smearing but converge more slowly with the k-mesh. The density, the spin and orbital moments and the elements' shares have a Gaussian smearing of 0.1 eV. The PAW data and the cutoff, of 528 eV, are the defaults of the DFT code."]}, "run_times": {"this_property": ["r²SCAN single point (16 atoms, 324 k-points, spin-polarised): 43 s on 8 vCPUs (Intel Xeon).", "NumPy and SciPy, dipolar sum over the spin density: 7 s on 8 vCPUs (Intel Xeon).", "r²SCAN single point with force-theorem magnetic anisotropy, continued from the converged state (16 atoms, 324 k-points, 2,592-point k-mesh for the non-self-consistent bands, spin-polarised): 10 min on 8 vCPUs (Intel Xeon).", "Together these used 90 vCPU-minutes."]}}